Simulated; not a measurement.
{"material": "amorphous La₂O₃", "defect": "Sn in place of La", "method": "These results are calculated by density functional theory, in the hybrid HSE06 unless a key names another functional. The film is modelled by 6 periodic cells, with no surface, which were chosen from 9 for a low energy and a wide gap. First the learned potential PET-MAD-S 1.6 quenched them from the melt at about 400 K/ps, with springs to keep hot anions from pairing. r²SCAN then aged each by keeping whichever of over 100 local disturbances lowered it, and r²SCAN+rVV10 relaxed it to zero stress. Plain r²SCAN then relaxed its atoms once more. Each site is a random La atom of a cell. The film only relaxes about the defect, and isn't melted or annealed with it, so an impurity that was there during growth may be bonded otherwise. Our plane-wave PAW DFT code relaxed each charge at fixed volume and spin, first in r²SCAN (500 eV) from distorted starts and from the neighbouring charges' structures, and then in HSE06 (450 eV) from the best of those, at Γ. Spin–orbit coupling and zero-point motion are left out. Charged cells have Kumagai and Oba's correction, and vertical levels that of Gake et al., both in our own code, with the film's dielectric constants from perturbation theory in r²SCAN, at Γ in one to three of its cells.", "known_error": "In our tests, mostly on vacancies, H and main-group guests in oxides and nitrides, a site's thermodynamic level in HSE06 moved by 0.05 eV in VASP at the same structures (root mean square), by 0.2 in a cell four times as large, and by 0.2 with 60% more starts, which moved a mean of six sites by 0.1. Most hardly moved, and a few by 1 eV or more. Those starts moved HSE06's vertical levels by 0.4 eV, and formation energies in both HSE06 and r²SCAN by 0.2, apart from two sites in Si₃N₄. Where we compared them, HSE06's gaps of such cells lay from about 1.5 eV under measured ones (SiO₂ and AlN) to about 1 over (Nb₂O₅), so whether a level near an edge is in a real film's gap isn't settled.", "check_against_measurements": "In HSE06, eleven vertical levels in amorphous oxides were 0.9 eV from measured absorption, photoemission and detrapping energies (root mean square), which misses our bar of 0.6, though an absorption also has the attraction that these leave out. The error in a change was 1.2 eV, against 2.1 for predicting none. HSE06's thermodynamic levels in two silicate glasses failed against redox potentials in melts: under 80% of pairs were in order, and changes were worse than predicting none. A melt compensates each charge and these cells don't, and the errors follow the defect's charge, by about 1 eV for each unit.", "definitions": "A level is the Fermi level at which two relaxed charges are equal in energy, whatever barrier lies between them. A vertical level keeps the atoms of its first charge, and has no attraction between electron and hole. Each method's edges are its own highest filled and lowest empty levels of the same cell with nothing added. They can be tail states, and they and the film's own traps can lie on the miscoordinated atoms that a fast quench leaves. U is the level at which a charge gains an electron less that at which it loses one. It is given only at sites where every carrier is on or beside the defect, and the spin on the Sn changes in both steps with no bond between anions made or broken, so its mean needn't be the difference of the mean levels. A carrier counts as spread if under about half of it lies in a sphere of 15 atoms' volume. So small a cell can't hold a shallow, hydrogen-like state. A state with no unpaired electron is spin-restricted. Each method has its own state of each charge, which is the lowest that it found, except that one with a spread carrier has to be 0.7 eV lower to count, and one with a carrier trapped elsewhere 0.5 eV. Charges that weren't tried can be lower, as the film itself can trap further carriers. A bond is any contact within 0.45 Å of the covalent radii's sum that no third atom bridges at over 80°. Formation energies have the Fermi level at the method's own valence edge, and exchange atoms with grey Sn and double hcp La. They leave out what the glass itself gained, where undoing the defect shows a gain. If the Sn held all the change, its formal valence would be the charge plus 3. An atom's spin or share is that in its Voronoi cell.", "charges_tried": ["+1", "0", "−1"], "site": "6 of 6", "place_angstrom": [4.9, 6.65, 0.11], "bonds_of_the_La_that_was_there_in_r2scan": "O at 2.35, O at 2.41, O at 2.44, O at 2.44, O at 2.56, O at 2.63 Å", "the_host_cells_atoms_by_number_of_bonds_in_r2scan": {"La": {"5": 3, "6": 23, "7": 14, "8": 2}, "O": {"3": 3, "4": 44, "5": 16}}, "structure_before_relaxing_made_from_the_r2scan_host": {"lattice_angstrom": [[11.763, 0.133, 0.508], [0.148, 12.619, -0.641], [0.507, -0.644, 12.442]], "positions_angstrom": {"La1": [3.25, 6.05, 3.95], "La2": [11.26, 0.66, 9.32], "La3": [10.27, 8.8, 2.62], "La4": [2.39, 3.33, 6.77], "La5": [8.41, 4.09, 10.87], "La6": [2.24, -0.14, 11.68], "La7": [8.56, 5.63, 2.0], "La8": [11.44, 1.19, 5.77], "La9": [11.15, 10.33, 11.17], "La10": [7.39, 9.09, 0.15], "La11": [10.57, 4.49, 8.13], "La12": [5.77, 4.69, 7.75], "La13": [5.37, 11.52, 13.13], "La14": [9.02, 0.75, 11.76], "La15": [5.88, 3.0, 1.33], "La16": [10.83, 2.67, 1.48], "La17": [8.22, 11.24, 5.18], "La18": [4.63, 0.29, 8.05], "La19": [3.09, 0.0, 4.68], "La20": [10.42, 10.08, 7.62], "La21": [5.29, 2.91, 4.64], "La22": [7.67, 7.21, 9.2], "La23": [2.41, 2.78, 2.23], "La24": [2.46, 9.59, 0.31], "La25": [1.73, 9.49, 4.25], "La26": [8.2, 12.56, 1.99], "La27": [4.46, 2.84, 10.71], "La28": [0.79, 7.15, 7.1], "La29": [11.17, 6.83, 11.3], "La30": [8.42, 7.64, 5.76], "La31": [1.03, 3.37, 10.28], "La32": [7.15, 10.84, 9.11], "La33": [8.69, 2.94, 4.54], "La34": [11.38, 5.59, 4.7], "La35": [5.13, 8.79, 6.54], "La36": [3.19, 6.36, 9.71], "La37": [1.31, 6.09, 0.81], "La38": [11.7, 11.97, 2.15], "La39": [7.97, 1.79, 7.76], "La40": [2.54, 10.24, 7.99], "La41": [5.28, 9.07, 2.79], "O42": [1.47, 4.91, 2.9], "O43": [10.33, 1.34, 3.71], "O44": [7.55, 0.8, 4.77], "O45": [3.27, 7.17, 1.8], "O46": [4.41, 1.22, 3.04], "O47": [1.11, 7.24, 4.57], "O48": [9.79, 9.48, 5.41], "O49": [9.73, 9.42, 0.28], "O50": [0.74, 4.85, 6.16], "O51": [6.69, 0.79, 0.65], "O52": [1.86, 7.25, 11.5], "O53": [3.02, 7.94, 7.86], "O54": [6.02, 2.31, 9.01], "O55": [9.95, 2.95, 6.5], "O56": [3.56, 10.74, 2.41], "O57": [0.97, 1.09, 1.41], "O58": [6.95, 3.37, 6.25], "O59": [11.13, 8.57, 9.47], "O60": [6.77, 7.31, 1.73], "O61": [8.06, 9.31, 7.71], "O62": [3.36, 11.28, 6.01], "O63": [6.32, 3.8, 12.03], "O64": [1.75, 2.03, 4.67], "O65": [10.68, 6.77, 1.2], "O66": [4.11, 1.57, 6.24], "O67": [8.5, 3.43, 0.53], "O68": [10.13, 4.22, 3.13], "O69": [8.18, 4.81, 8.68], "O70": [12.67, 11.51, 9.62], "O71": [6.72, 9.39, 4.86], "O72": [3.74, 2.07, 0.28], "O73": [3.93, 10.87, 11.56], "O74": [0.88, 9.51, 6.49], "O75": [3.46, 4.86, 11.63], "O76": [0.66, 9.4, 2.09], "O77": [10.22, 12.44, 6.68], "O78": [3.91, 8.33, 4.59], "O79": [7.13, 3.88, 3.13], "O80": [4.99, 10.53, 8.24], "O81": [4.28, 4.15, 2.76], "O82": [9.38, 6.87, 3.82], "O83": [7.45, 9.13, 10.51], "O84": [1.0, 11.84, 3.81], "O85": [10.2, 6.61, 6.96], "O86": [9.74, 0.25, 0.97], "O87": [6.65, 10.83, 1.75], "O88": [8.63, 6.46, 11.32], "O89": [9.62, 11.54, 9.63], "O90": [4.85, 8.98, 0.29], "O91": [0.86, 3.81, 0.19], "O92": [3.5, 4.12, 8.79], "O93": [6.42, 6.92, 7.04], "O94": [0.72, 11.12, -0.45], "O95": [9.54, 11.03, 2.99], "O96": [9.22, 2.01, 9.71], "O97": [11.63, 1.48, 11.48], "O98": [3.16, 1.04, 9.76], "O99": [0.98, 5.73, 9.03], "O100": [10.74, 4.51, 10.67], "O101": [6.94, -0.33, 7.74], "O102": [5.66, 6.17, 9.94], "O103": [4.16, 4.63, 5.79], "O104": [12.28, 2.61, 8.56], "Sn105": [4.9, 6.65, 0.11]}}, "gap_in_hse06_ev": 4.62, "gap_in_r2scan_ev": 3.64, "levels": [{"charges": "+1/0", "above_valence_edge_in_hse06_ev": 3.52, "below_conduction_edge_in_hse06_ev": 1.1, "above_valence_edge_in_r2scan_ev": 2.83}, {"charges": "0/−1", "above_valence_edge_in_hse06_ev": 1.8, "below_conduction_edge_in_hse06_ev": 2.82, "above_valence_edge_in_r2scan_ev": 1.07}, {"charges": "+1/−1", "above_valence_edge_in_hse06_ev": 2.66, "below_conduction_edge_in_hse06_ev": 1.96, "above_valence_edge_in_r2scan_ev": 1.95}], "vertical_levels": [{"from_charge": "0", "to_charge": "+1", "above_valence_edge_in_hse06_ev": 0.94, "below_conduction_edge_in_hse06_ev": 3.68}, {"from_charge": "0", "to_charge": "−1", "above_valence_edge_in_hse06_ev": 3.43, "below_conduction_edge_in_hse06_ev": 1.2}, {"from_charge": "−1", "to_charge": "0", "above_valence_edge_in_hse06_ev": 0.29, "below_conduction_edge_in_hse06_ev": 4.33}], "u_by_charge_in_hse06_ev": {"0": -1.72}, "gained_by_the_glass_itself_in_hse06_ev": 0.19, "gained_by_the_glass_itself_in_r2scan_ev": 0.08, "states_in_hse06": [{"charge": "+1", "unpaired_electrons": 0, "lowest_of_the_charges_tried_at_fermi_levels": "below 2.66 eV", "formation_energy_in_r2scan_ev": 2.38, "correction_included_in_hse06_ev": -0.01, "bonds_of_the_added_Sn": "O at 1.98, O at 2.01, O at 2.03, O at 2.09, O at 2.10 Å", "other_minima": [{"uncorrected_energy_over_this_in_hse06_ev": 0.22, "unpaired_electrons": 0}, {"uncorrected_energy_over_this_in_hse06_ev": 0.62, "unpaired_electrons": 0}], "unpaired_electrons_tried_in_either_method": [0], "starts": {"HSE06": 3, "r²SCAN": 15}, "largest_force_ev_per_angstrom": 0.026, "relaxed_positions_of_atoms_that_moved_over_0.15_angstrom": {"La1": [3.27, 5.81, 4.18], "La3": [10.39, 8.74, 2.73], "La4": [2.58, 3.43, 6.92], "La9": [10.99, 10.37, 11.11], "La10": [7.26, 8.94, -0.04], "La12": [6.1, 4.76, 7.72], "La13": [5.32, 11.71, 13.22], "La14": [8.64, 0.76, 11.64], "La15": [5.9, 3.18, 1.45], "La18": [4.54, 0.14, 8.15], "La19": [3.02, -0.04, 4.82], "La20": [10.58, 10.3, 7.4], "La21": [5.4, 2.7, 4.78], "La22": [8.65, 7.48, 9.02], "La24": [2.38, 9.66, 0.17], "La25": [1.65, 9.37, 4.01], "La26": [8.17, 12.3, 1.81], "La27": [4.64, 2.88, 10.79], "La28": [0.84, 7.08, 7.3], "La29": [11.2, 6.82, 11.46], "La30": [8.49, 7.77, 5.73], "La35": [5.1, 8.62, 6.65], "La36": [3.28, 6.41, 9.98], "La37": [1.22, 6.15, 1.09], "La39": [7.76, 1.57, 8.2], "La41": [5.24, 9.03, 2.96], "O42": [1.52, 4.77, 2.99], "O44": [7.48, 0.7, 4.48], "O45": [3.43, 7.11, 1.96], "O46": [4.26, 1.16, 3.22], "O47": [0.53, 7.4, 3.47], "O48": [9.89, 9.53, 5.26], "O49": [9.56, 9.43, 0.21], "O50": [1.48, 5.3, 5.89], "O51": [6.63, 0.96, 0.96], "O52": [1.76, 7.16, 11.63], "O53": [3.1, 7.87, 8.07], "O54": [6.81, 0.48, 10.17], "O55": [10.43, 3.45, 6.05], "O56": [3.56, 10.58, 2.47], "O58": [7.13, 3.12, 6.46], "O59": [10.92, 8.44, 9.43], "O60": [6.27, 7.33, 1.53], "O61": [8.45, 9.45, 7.57], "O62": [3.24, 11.46, 6.21], "O63": [6.3, 4.33, 12.36], "O64": [1.82, 2.02, 4.84], "O66": [4.14, 1.59, 6.44], "O67": [8.39, 3.49, 0.45], "O69": [8.4, 5.13, 8.69], "O72": [3.85, 2.21, 0.46], "O74": [0.96, 9.3, 6.38], "O75": [3.63, 4.86, 11.91], "O76": [0.71, 9.64, 1.86], "O77": [10.17, 12.6, 6.61], "O78": [3.79, 8.21, 4.72], "O81": [4.31, 4.03, 3.01], "O82": [9.21, 6.86, 3.82], "O83": [7.65, 9.11, 10.35], "O85": [10.38, 6.55, 6.95], "O86": [9.6, 0.25, 0.8], "O87": [6.44, 10.66, 1.49], "O88": [8.75, 6.52, 11.22], "O89": [9.7, 11.67, 9.54], "O90": [4.41, 8.11, -0.74], "O91": [0.63, 4.06, 0.21], "O92": [3.83, 4.3, 8.94], "O93": [6.64, 7.06, 7.26], "O94": [0.67, 11.14, -0.61], "O96": [9.41, 2.2, 9.64], "O97": [11.89, 1.5, 11.48], "O98": [3.26, 1.2, 9.85], "O99": [1.14, 5.72, 9.14], "O101": [6.8, -0.43, 7.47], "O102": [6.51, 3.23, 9.47], "O103": [4.45, 4.54, 5.89], "Sn105": [4.65, 6.55, 0.46]}}, {"charge": "0", "unpaired_electrons": 1, "carriers": "on or beside the defect", "formation_energy_in_r2scan_ev": 5.2, "bonds_of_the_added_Sn": "O at 1.98, O at 2.02, O at 2.10, O at 2.17, La at 3.50 Å", "atoms_with_most_spin": [{"atom": "Sn105", "spin": 0.39}, {"atom": "O60", "spin": 0.2, "from_the_added_atom_angstrom": 2.2, "bonds": "Sn at 2.17, La at 2.45, La at 2.48, La at 2.94 Å"}, {"atom": "O75", "spin": 0.18, "from_the_added_atom_angstrom": 2.1, "bonds": "Sn at 2.10, La at 2.57, La at 2.57, La at 2.64 Å"}], "other_minima": [{"uncorrected_energy_over_this_in_hse06_ev": 0.29, "unpaired_electrons": 1}], "unpaired_electrons_tried_in_either_method": [1], "starts": {"HSE06": 2, "r²SCAN": 29}, "largest_force_ev_per_angstrom": 0.006, "relaxed_positions_of_atoms_that_moved_over_0.15_angstrom": {"La1": [3.26, 5.99, 4.09], "La2": [11.12, 0.68, 9.48], "La5": [8.58, 4.13, 10.91], "La6": [2.12, -0.2, 11.61], "La7": [8.7, 5.64, 2.07], "La9": [10.93, 10.42, 11.2], "La10": [7.15, 8.95, -0.15], "La11": [10.57, 4.32, 8.05], "La12": [5.9, 4.62, 7.61], "La13": [5.44, 11.98, 12.81], "La14": [8.41, 0.79, 11.76], "La15": [5.87, 3.49, 1.38], "La16": [10.74, 2.68, 1.33], "La21": [5.27, 2.76, 4.59], "La22": [8.51, 7.25, 8.93], "La26": [8.11, 12.32, 1.89], "La27": [4.63, 2.69, 10.65], "La30": [8.5, 7.76, 5.67], "La33": [8.64, 2.82, 4.38], "La35": [5.16, 8.64, 6.66], "La36": [3.32, 6.48, 9.94], "La41": [5.3, 9.17, 2.96], "O44": [7.54, 0.65, 4.66], "O45": [3.36, 7.26, 1.96], "O46": [4.13, 1.22, 3.07], "O47": [1.18, 7.16, 4.67], "O48": [9.94, 9.5, 5.33], "O49": [9.46, 9.47, 0.26], "O51": [6.77, 1.44, 1.49], "O53": [3.12, 7.93, 7.99], "O54": [6.62, -0.51, 11.5], "O55": [9.88, 2.93, 6.37], "O56": [3.44, 10.48, 2.59], "O58": [6.97, 3.26, 6.14], "O59": [10.86, 8.41, 9.45], "O60": [6.41, 7.41, 1.62], "O61": [8.38, 9.3, 7.56], "O63": [6.74, 2.83, 11.56], "O67": [8.7, 3.76, 0.58], "O73": [3.79, 10.87, 11.73], "O75": [3.81, 4.87, 11.88], "O78": [3.98, 8.24, 4.71], "O79": [7.17, 4.19, 3.2], "O81": [4.19, 4.14, 2.9], "O82": [9.53, 6.94, 3.82], "O83": [7.36, 8.77, 10.16], "O86": [9.52, 0.31, 0.82], "O87": [6.42, 10.75, 1.39], "O88": [8.81, 6.48, 11.21], "O90": [4.44, 8.3, -0.55], "O91": [0.75, 4.04, 0.11], "O92": [3.78, 4.32, 8.95], "O93": [6.58, 6.91, 7.2], "O94": [0.56, 11.08, -0.45], "O97": [11.93, 1.52, 11.47], "O99": [1.22, 5.88, 9.21], "O100": [10.88, 4.55, 10.47], "O102": [5.9, 2.25, 8.69], "Sn105": [4.67, 6.67, 0.54]}}, {"charge": "−1", "unpaired_electrons": 0, "carriers": "on or beside the defect", "lowest_of_the_charges_tried_at_fermi_levels": "above 2.66 eV", "formation_energy_in_r2scan_ev": 6.27, "correction_included_in_hse06_ev": 0.1, "bonds_of_the_added_Sn": "O at 2.01, O at 2.05, O at 2.08, La at 3.46 Å", "unpaired_electrons_tried_in_either_method": [0, 2], "starts": {"HSE06": 2, "r²SCAN": 48}, "largest_force_ev_per_angstrom": 0.02, "relaxed_positions_of_atoms_that_moved_over_0.15_angstrom": {"La2": [11.12, 0.73, 9.49], "La3": [10.11, 8.87, 2.58], "La5": [8.55, 4.18, 10.95], "La7": [8.73, 5.76, 2.15], "La9": [10.91, 10.48, 11.17], "La10": [7.27, 8.93, -0.01], "La12": [5.87, 4.66, 7.6], "La13": [5.42, 11.99, 12.8], "La14": [8.35, 0.82, 11.74], "La15": [5.99, 3.6, 1.41], "La16": [10.67, 2.68, 1.36], "La20": [10.52, 10.2, 7.57], "La21": [5.26, 2.71, 4.59], "La22": [8.48, 7.29, 8.96], "La26": [8.09, 12.42, 1.92], "La27": [4.59, 2.65, 10.63], "La30": [8.49, 7.78, 5.67], "La34": [11.46, 5.5, 4.79], "La35": [5.13, 8.67, 6.66], "La36": [3.24, 6.49, 9.92], "La37": [1.21, 6.15, 0.93], "La41": [5.47, 9.2, 3.0], "O44": [7.44, 0.74, 4.68], "O46": [4.07, 1.19, 3.04], "O47": [1.27, 7.13, 4.7], "O49": [9.51, 9.52, 0.22], "O50": [0.78, 4.81, 6.33], "O51": [6.72, 1.48, 1.48], "O52": [1.77, 7.21, 11.62], "O54": [6.54, -0.41, 11.44], "O56": [3.47, 10.43, 2.6], "O57": [0.81, 1.15, 1.35], "O59": [10.85, 8.49, 9.45], "O60": [7.43, 7.92, 2.17], "O61": [8.38, 9.3, 7.59], "O63": [6.69, 2.84, 11.56], "O64": [1.65, 2.05, 4.81], "O67": [8.58, 3.82, 0.64], "O70": [12.51, 11.45, 9.52], "O71": [6.72, 9.54, 4.95], "O72": [3.48, 2.03, 0.23], "O73": [3.78, 10.85, 11.75], "O75": [3.6, 4.81, 11.8], "O78": [4.09, 8.19, 4.65], "O79": [7.17, 4.28, 3.28], "O82": [9.73, 6.9, 3.97], "O83": [7.44, 8.84, 10.26], "O86": [9.46, 0.36, 0.81], "O87": [6.41, 10.84, 1.37], "O88": [8.81, 6.5, 11.24], "O89": [9.51, 11.68, 9.63], "O90": [4.22, 8.23, -0.71], "O91": [0.65, 4.04, 0.21], "O92": [3.77, 4.33, 8.9], "O93": [6.56, 6.95, 7.2], "O94": [0.55, 11.12, -0.47], "O97": [11.92, 1.53, 11.5], "O99": [1.14, 5.9, 9.18], "O100": [10.86, 4.55, 10.55], "O102": [5.87, 2.25, 8.68], "Sn105": [4.55, 6.56, 0.35]}}]}